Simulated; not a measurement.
{"formula": "Cs3Tb2TmS6", "space_group": "C2/m", "property": "effective masses", "method": {"name": "r²SCAN+rVV10 without spin–orbit coupling or phonons, as the bare bands' conductivity masses, averaged over each edge's carriers at 300 K", "program": "Our DFT code and BoltzTraP2 26.3.1", "known_error": "We have no test with 4f electrons in the core, and in our tests against HSE06 with spin–orbit coupling, r²SCAN's mean masses were 8% off for the electrons of 12 semiconductors and 13% off for the holes of nine, which were mostly too light."}, "notes": ["A carrier's mass is the harmonic mean over directions.", "The distance to the next band is the least at one k-point, among the states within 0.1 eV of the edge.", "Real 4f levels, which are left out, can lie within the gap, and then take the place of a band edge.", "Spin–orbit coupling splits a degenerate valence top, and can make the holes' density-of-states mass lighter.", "Coordinates of k are in the reciprocal axes of the conventional cell.", "The remaining notes are on the crystal's structure and ground state.", "Tb and Tm are calculated as trivalent, with their 4f electrons held in the core, so those moments and levels are left out. Their PAW files are pslibrary's, regenerated with an added f projector that was set by agreement with VASP.", "Tm's empty 4f level may really lie below the conduction band, and narrow the gap.", "The gap in r²SCAN+rVV10 is usually too narrow, unless a real 4f level lies inside it."], "caution": "Some of these results are doubtful; see the notes after them.", "structure": {"cell": {"a": 7.011, "b": 12.141, "c": 8.351, "beta": 106.26}, "sites": [["Cs", "2a", 0, 0, 0], ["Cs", "4g", 0, 0.3324, 0], ["Tb", "4h", 0, 0.1666, 0.5], ["Tm", "2d", 0, 0.5, 0.5], ["S", "4i", 0.2324, 0, 0.6829], ["S", "8j", 0.2252, 0.3357, 0.6825]], "relaxed_in": "r²SCAN+rVV10", "starting_structure": "a calculated one from the Alexandria database"}, "values": {"electron_mass_mₑ": 0.47, "electron_masses_by_direction_mₑ": {"along a": 0.43, "along b": 0.44, "normal to the ab plane": 0.56}, "electron_density_of_states_mass_mₑ": 1.2, "effective_density_of_conduction_states_at_300_K_per_cm3": 3.1e+19, "conduction_bottom_at": "zone-boundary point k = (0.5, 0.5, −0.5)", "distance_to_the_next_conduction_band_eV": 0.59, "hole_mass_mₑ": 0.97, "hole_masses_by_direction_mₑ": {"along b": 0.69, "along a": 0.7, "normal to the ab plane": 4.9}, "hole_density_of_states_mass_mₑ": 1.9, "effective_density_of_valence_states_at_300_K_per_cm3": 6.5e+19, "valence_top_at": "Γ", "distance_to_the_next_valence_band_eV": 0.0}, "ground_state": {"method": "r²SCAN+rVV10", "program": "our DFT code", "energy_above_hull_meV_per_atom": 4, "magnetic_order_without_4f_moments": "none"}, "notes_on_the_results": {"notes": ["Two bands meet at the valence top, to within 5 meV.", "HSE06 puts the conduction bottom at zone-boundary point k = (0, 1, 0), so the electrons' masses may differ from these."]}, "run_times": {"this_property": ["Our DFT code, r²SCAN+rVV10 single point with band energies, 6 runs (12 atoms, 30 k-points): from 22 s (bands at 55 k-points) to 67 s (bands at 320 k-points) on 16 vCPUs (Intel Xeon), summing to 4.0 min.", "BoltzTraP2, band interpolation and Boltzmann transport (12 atoms, 6 bands, 608 irreducible k-points): 58 s on 4 vCPUs (AMD EPYC).", "Together these used 68 vCPU-minutes."]}}